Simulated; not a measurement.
{"formula": "Ag2TeO4", "space_group": "Fddd", "property": "optical response and colour of a metal", "method": {"name": "r²SCAN", "program": "dft", "known_error": "In our tests on 21 metals, its reflectance near 633 nm missed the measured one by 4 percentage points in the median, but by 19 to 28 in copper, TiN and AuAl₂, and in an earlier test by 38 in VN."}, "notes": ["The spectrum is that of independent particles, without local fields or spin–orbit coupling. The free electrons' damping isn't calculated, but taken as 0.1 eV. The transitions between bands are smeared by 0.1 eV, and their lifetimes, which would smooth peaks and dips, are left out.", "A reflectance is a flat surface's at normal incidence, and the colour is that of its mirror reflection in daylight. They and ε are means over polarisations. The film is free-standing and has that mean ε, and the sunlight is AM1.5G. The sphere is far smaller than the wavelength, and a value for a range is a mean over photon energy.", "r²SCAN puts the filled d bands of Ag too high, so any transitions from them begin too low, in a true metal by some tenths of an eV.", "The remaining notes are on the crystal's structure and ground state.", "A real form can lie above another if it is made at high pressure or temperature. DFT can also misrank two forms, as r²SCAN puts rutile above anatase, and hcp Co above bcc.", "r²SCAN puts Cu's and Ag's filled d levels too high, so such a compound's gap is typically 0.8 to 1.5 eV too narrow, and can close."], "caution": "Some of these results are doubtful; see the notes after them.", "values": {"unscreened_plasma_energy_of_free_electrons_eV": null, "polarisation_of_plasmon_and_onset": "none, as they are those of the mean ε", "lowest_plasmon_eV": null, "interband_onset_eV": null, "reflectance_percent": {"450 nm": 17, "550 nm": 20, "633 nm": 19, "650 nm": 19}, "permittivity_at_633_nm": {"ε1": 5.5, "ε2": 2.5}, "interband_ε2": {"0.5 eV": 1.6, "0.75 eV": 1.4, "1 eV": 1.4, "1.25 eV": 1.5, "1.5 eV": 1.7, "2 eV": 2.5, "3 eV": 1.9, "5 eV": 2.4}, "colour_CIELAB": {"L*": 51, "a*": -3, "b*": 5, "C*": 6}, "sunlight_absorbed_by_an_opaque_piece_percent": 82, "daylight_through_a_10_nm_film_percent": 72, "width_of_hyperbolic_range_eV": 0.0, "absorption_of_a_small_sphere_in_water_um2_per_um3": {"400 to 700 nm": 10, "700 to 1350 nm": 2.6}, "mean_interband_ε2_from_800_to_2500_nm": 1.5}, "structure": {"origin_choice": 2, "cell": {"a": 6.518, "b": 10.221, "c": 12.961}, "sites": [["Ag", "16f", 0.125, 0.4706, 0.125], ["Te", "8a", 0.125, 0.125, 0.125], ["O", "32h", 0.0336, 0.2655, 0.4538]], "relaxed_in": "r²SCAN", "starting_structure": "a calculated one from the Alexandria database"}, "ground_state": {"method": "r²SCAN", "program": "dft", "energy_above_hull_meV_per_atom": 120, "magnetic_order": "none"}, "notes_on_the_results": {"notes": ["In this method it is a semimetal, whose few free carriers depend on how the Fermi level is smeared. Their plasma energy comes out about 0.3 eV (0.3 along a, 0.3 along b and 0.4 along c), which is too rough to count as a value, and the plasmon gets none either.", "Up to 8 eV, the mean ε₂ of the transitions between bands has local peaks of 3.4 at 2.6 eV and 3.4 at 6.2 eV. It is already over 1 at 0.3 eV, the lowest energy that is looked at, so no onset is given.", "At 633 nm, depending on the polarisation, it reflects 19% along a, 17% along b and 22% along c, a contrast of 5 points.", "Between 0.5 and 5 eV, a small sphere of it in water absorbs with its most prominent peak at 2.74 eV, where its cross-section for each volume is 17 μm² per μm³ and ε is 2.2 + 3.3i for the polarisation that absorbs most. The sphere's plasmon needs ε₁ near −3.5 and a small ε₂.", "The remaining notes are on the crystal's structure and ground state.", "The crystal lies 120 meV per atom above another structure of this formula, one from the Materials Project in space group C2/c.", "Spin–orbit coupling takes the ground state's density of states at the Fermi level from 0.04 to 0.07 per eV per atom."]}, "run_times": {"this_property": ["r²SCAN single point with independent-particle optics (14 atoms, 7×7×7 k-mesh, 145 bands, k·p interpolation between the k-points): 3.9 min on 4 vCPUs (Intel Xeon)."]}}